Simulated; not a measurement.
{"film": "amorphous In–Ga–Zn oxide (In:Ga:Zn = 1:4:1)", "defect": "one added H", "method": "Plane-wave PAW DFT in VASP 6.6.1, with the potentials In_d, Ga_d_GW, Zn, O and H, at 450 eV, in a periodic amorphous cell of about 72 metal atoms, made self-consistent at the one k-point (¼, ¼, ¼). Each run begins with a rough one in PBEsol, which in a charged cell gives a BRMIX warning, as it starts from neutral atoms. Every run is a single point at a structure that r²SCAN relaxed in our DFT code, in a cell that a learned potential had quenched. A defect's structure is a minimum from a search about one site. It needn't be the lowest there, nor its charge the stable one. The cell has one defect for about 100 O, and a uniform background cancels any charge. Its O are matched to the perfect film's by the least movement, which also names any vacant site, and a distance from the defect is from the nearest of that site and its H. r²SCAN and LAK are meta-GGAs, and HSE06 is a screened hybrid. A quadrupole coupling, as NMR sees it, is C_Q = eQV_zz/h, where V_zz is the largest principal value in size of the electric field gradient at the nucleus, with the atoms at rest and no spin. η is that tensor's asymmetry, from 0 to 1, and near 1 the sign of C_Q means little. Q is 2.85783 for ²H, −25.58 for ¹⁷O, 772 for ¹¹⁵In, 107 for ⁷¹Ga and 122 for ⁶⁷Zn, in mb (Pyykkö, Mol. Phys. 116, 1328, 2018), the last good to 8%. The cores are frozen, so their polarisation is left out. The atoms described are any H, any hydroxyl's O, the nearest metal to any H on metal and, where electrons are trapped, the nearby metal or pair of metals whose spheres gain most s electrons in r²SCAN. Beside an H, those must also match the metals that hold the electrons in our DFT code. If that leaves no O or no metal, the most changed one is added, which is that within 4 Å whose 1s level the defect moves most, up or down. In, Ga and Zn count as bonded to O within 2.65, 2.35 and 2.5 Å, and to H within 2.45, 2.2 and 2.25, and H to O within 1.3.", "film's_making": "The film is modelled by 8 cubic, periodic and stoichiometric cells of 174 atoms, with no surface and no hydrogen of their own. A learned potential cooled each from a melt, at 10 K/ps from 1,900 to 700 K, at no pressure. r²SCAN relaxed the cells to zero pressure, though a cube keeps a shear stress of about 1 GPa, and aged them: it put a vacancy (neutral, and +2) or a proton at each O, or a hydride beside each metal atom, relaxed, undid that and relaxed again, and kept any form that was over 0.04 eV lower with no O–O or metal–metal bond. A wider search can still find lower ones. A sputtered or ALD film isn't made so, and its structure may differ.", "known_errors": "Against PySCF's r²SCAN with all electrons in 11 small molecules, the gradients at In, Ga and Zn were on average 10 to 12% too small with the usual potentials, and 2 to 4% with semicore ones, which free the next s and p shells. With either they were about 4% too small at O, and 3% too large at H. In four cells of amorphous InGaZnO₄, semicore potentials raised In's by 10%, Ga's by 9% and Zn's by 4%. No value here is corrected for that. In five defects' cells with the usual potentials, a cutoff of 600 eV or four k-points moved an element's in r²SCAN by under 1% on average. No larger cell was tried, and no second code has repeated a film.", "lab_check": "Against seven measured couplings of Zn, Ga and O in crystalline oxides and hydroxides, r²SCAN's median miss was 20%, which misses our bar of 15%, LAK's 20% and HSE06's 18%. r²SCAN's were 20 to 26% too small at three Ga, 43% at the one Zn, and up to 17% too large at three O. With semicore potentials, which we tried afterwards, its median miss was 18%. We found none at In or H, or in a film.", "series": "Quadrupole couplings: added H atoms in amorphous In–Ga–Zn oxide (In:Ga:Zn = 1:4:1)", "cell": {"name": "cell 7, site 128", "atoms_with_no_defect": "In12 Ga48 Zn12 O102", "side_Å": 12.89, "film's_density_g/cm³": 5.53}, "charge": "+1", "hydrogen_is": "a hydroxyl", "atoms_within_4_Å_of_the_defect_or_described_below,_by_their_numbers_in_this_cell,_xyz_in_Å": "H 174: 0.00 0.00 0.00; O 84: 0.95 0.06 0.15; O 91: -1.09 0.87 -1.86; Ga 21: 1.73 1.66 0.73; Ga 34: 1.59 -1.06 1.65; O 125: -2.28 -0.99 0.47; O 100: 0.38 -2.37 1.05; Ga 46: -2.40 -0.47 -1.35; Ga 31: -1.55 2.30 -0.55; O 86: 0.30 2.84 -0.10; O 117: -1.13 -1.75 -2.07; O 131: -1.67 1.36 2.09; In 11: 0.18 -0.37 -3.00; Ga 39: -1.45 -2.54 1.08; O 128: 0.57 -0.49 3.20; O 121: 2.89 0.31 1.75; O 140: 1.05 2.18 2.46; Ga 40: -0.27 1.16 3.25; O 77: -3.20 1.26 -0.55; O 165: 2.09 0.49 -2.94; Ga 58: -3.29 0.41 1.53", "nuclei": [{"nucleus": "²H of atom 174", "is": "a hydroxyl's H", "neighbours_(and_how_many_O_each_metal_has)": "nearest O at 0.964 and 2.33 Å; its O has Ga at 1.87 Å (5 O), Ga at 1.98 Å (5 O)", "C_Q_MHz": {"r²SCAN": 0.303, "LAK": 0.305, "HSE06": 0.305}, "η": {"r²SCAN": 0.04, "LAK": 0.04, "HSE06": 0.04}}, {"nucleus": "¹⁷O of atom 84", "is": "a hydroxyl's O", "neighbours_(and_how_many_O_each_metal_has)": "Ga at 1.87 Å (5 O), Ga at 1.98 Å (5 O); H at 0.964 Å", "from_the_defect_Å": 0.96, "in_the_perfect_film": "Ga at 1.85 Å (5 O), Ga at 1.93 Å (5 O), In at 2.11 Å (5 O)", "moved_from_there_Å": 0.17, "in_the_perfect_film_in_r²SCAN": {"C_Q_MHz": 5.15, "η": 0.65}, "C_Q_MHz": {"r²SCAN": -6.95, "LAK": -7.1, "HSE06": -6.99}, "η": {"r²SCAN": 0.47, "LAK": 0.4, "HSE06": 0.49}}, {"nucleus": "⁷¹Ga of atom 21", "is": "the most changed metal within 4 Å", "neighbours": "O at 1.81, 1.87, 1.93, 2.03 and 2.05 Å; nearest metal Ga at 2.88 Å", "from_the_defect_Å": 2.51, "in_the_perfect_film": "O at 1.81, 1.85, 1.97, 2.05 and 2.07 Å; nearest metal Ga at 2.79 Å", "moved_from_there_Å": 0.11, "in_the_perfect_film_in_r²SCAN": {"C_Q_MHz": -23.8, "η": 0.19}, "C_Q_MHz": {"r²SCAN": -22.2, "LAK": -22.1, "HSE06": -23.0}, "η": {"r²SCAN": 0.01, "LAK": 0.02, "HSE06": 0.01}}], "other_atoms_within_4_Å": {"columns": "the atom (and its neighbours), its distance from the defect in Å, C_Q in MHz in the perfect film in r²SCAN, the same here in r²SCAN, LAK and HSE06, and η here in r²SCAN", "rows": ["O 91 (In2Ga2) 2.33 1.37 2.54 2.36 2.66 0.87", "Ga 34 (5 O) 2.53 -20.5 -23.8 -24.1 -24.7 0.79", "O 125 (Ga3) 2.53 5.92 5.61 5.22 5.85 0.32", "O 100 (InGa2) 2.62 5.08 5.36 4.95 5.56 0.64", "Ga 46 (5 O) 2.80 -9.9 -9.4 -9.5 -9.8 0.57", "Ga 31 (5 O) 2.83 16.7 15.9 16.1 16.4 0.59", "O 86 (Ga3Zn) 2.86 1.16 1.22 1.12 1.26 0.62", "O 117 (InGa2) 2.94 5.02 4.71 4.34 4.91 0.60", "O 131 (Ga3) 3.00 -4.79 -4.83 -4.61 -4.98 0.77", "In 11 (5 O) 3.03 265 314 309 329 0.59", "Ga 39 (4 O) 3.12 7.4 4.9 5.0 5.1 0.33", "O 128 (Ga3) 3.29 5.52 5.38 5.00 5.63 0.13", "O 121 (Ga2Zn) 3.39 3.88 4.12 3.87 4.22 0.38", "O 140 (Ga3) 3.45 6.26 6.31 6.06 6.42 0.31", "Ga 40 (4 O) 3.46 16.2 14.4 14.4 14.8 0.98", "O 77 (Ga4) 3.48 -3.40 -3.30 -3.18 -3.38 0.98", "O 165 (InGa2) 3.64 5.59 4.75 4.39 4.92 0.17", "Ga 58 (6 O) 3.65 -19.0 -23.2 -23.5 -23.9 0.92"]}, "run_times": ["r²SCAN ground state, with core levels and field gradients, in VASP, 2 runs (174 to 175 atoms): 881 to 927 s each on 16 vCPUs (AMD EPYC).", "LAK ground state, with core levels and field gradients, in VASP (175 atoms): 765 s on 16 vCPUs (Intel Xeon).", "HSE06 ground state, with core levels and field gradients, in VASP (175 atoms): 3,523 s on 16 vCPUs (AMD EPYC)."]}